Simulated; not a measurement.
{"formula": "LaY2Al", "space_group": "P4/mmm", "property": "a calculation that gave no result", "of": {"calculation": "the spins' linear response", "settings": {"transition": "Néel", "functional": "r2SCAN"}}, "method": {"name": "the spins' linear response, for the crystal as relaxed in r²SCAN", "program": "dft"}, "notes": ["The remaining notes are on the crystal's structure and ground state.", "r²SCAN can give a metal moments that are too large, or that the real one lacks, and can choose the wrong order."], "structure": {"cell": {"a": 3.647, "c": 8.841}, "sites": [["La", "1a", 0, 0, 0], ["Y", "2h", 0.5, 0.5, 0.2943], ["Al", "1b", 0, 0, 0.5]], "relaxed_in": "r²SCAN", "starting_structure": "a calculated one from the Alexandria database"}, "ground_state": {"method": "r²SCAN", "program": "dft", "energy_above_hull_meV_per_atom": 35, "magnetic_order": "antiferromagnetic"}, "notes_on_the_results": {"notes": ["The calculation in r²SCAN gave no ordering temperature. The response couldn't be completed, as happens where a moment dies on the finer mesh or the state is unstable, so there are no values."]}, "run_times": {"this_calculation": ["r²SCAN single point (8 atoms, 64 k-points, spin-polarised, light settings): 9 s on 4 vCPUs (AMD EPYC).", "r²SCAN single point with exchange couplings, stopped by an error (8 atoms, 400 k-points, spin-polarised): 43 s on 16 vCPUs (AMD EPYC).", "Together these used 12 vCPU-minutes."]}}